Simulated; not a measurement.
{"formula": "Rb3Sc2Cl9", "space_group": "R-3c", "property": "electronic permittivity and Born charges", "method": {"name": "HSE06 perturbation theory, with the ions held, on the structure from r²SCAN+rVV10", "program": "dft", "known_error": "In our tests of HSE06 on 19 crystals without moments, the electronic permittivity was typically 2% from the measured one, and at worst 35% too low."}, "notes": ["The indices and the reflectance, at normal incidence, hold well below the gap and above the vibrations, and the polarisability is by Clausius and Mossotti's relation. A single permittivity is a mean over directions, and the single index and the reflectance follow from the mean electronic permittivity. The principal indices are listed lowest first, and the birefringence is their spread.", "Tensors have x along a and y in the plane of a and b, and a Born tensor is that of the atom at its site's listed position, with a row for each direction of the field. An element's sites are numbered in the structure's order.", "The structure's stability wasn't tested in HSE06.", "The remaining notes are on the crystal's structure and ground state.", "The gap of a halide in r²SCAN+rVV10 is typically 25 to 35% too narrow, by our tests."], "structure": {"cell": {"a": 12.278, "c": 17.531}, "sites": [["Rb", "18e", 0.3388, 0, 0.25], ["Sc", "12c", 0, 0, 0.1509], ["Cl", "18e", 0.8431, 0, 0.25], ["Cl", "36f", 0.005, 0.1746, 0.4131]], "relaxed_in": "r²SCAN+rVV10", "starting_structure": "a calculated one from the Materials Cloud three-dimensional crystals database, as copied in the data set Massive Atomic Diversity"}, "values": {"electronic_permittivity": 2.82, "refractive_index": 1.68, "principal_refractive_indices": [1.679, 1.679, 1.681], "birefringence": 0.002, "reflectance_below_the_gap": 0.064, "electronic_polarisability_Å3_per_formula_unit": 34.4, "electronic_permittivity_tensor": [[2.82, 0, 0], [0, 2.82, 0], [0, 0, 2.82]], "born_charges_e": [{"site": "Rb", "mean": 1.32, "tensor": [[1.35, 0, 0], [0, 1.36, 0.01], [0, -0.05, 1.27]]}, {"site": "Sc", "mean": 3.16, "tensor": [[3.05, 0, 0], [0, 3.05, 0], [0, 0, 3.38]]}, {"site": "Cl1", "mean": -1.16, "tensor": [[-1.37, 0, 0], [0, -0.67, 0], [0, 0, -1.43]]}, {"site": "Cl2", "mean": -1.14, "tensor": [[-0.95, 0.35, 0.23], [0.34, -1.42, -0.41], [0.28, -0.5, -1.05]]}]}, "ground_state": {"method": "r²SCAN+rVV10", "program": "dft", "energy_above_hull_meV_per_atom": 0, "magnetic_order": "none"}, "run_times": {"this_property": ["HSE06 single point (28 atoms, 4 k-points): 19 s on 16 vCPUs (Intel Xeon).", "HSE06 DFPT permittivity and Born charges with their ground state (28 atoms, 4 k-points, further k-points of its own for the field's response): 86 s on 32 vCPUs (Intel Xeon).", "Together these used 51 vCPU-minutes."]}}